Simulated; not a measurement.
{"formula": "InSe3", "space_group": "P1", "property": "point defect", "of": {"defect": "Se vacancy", "site": ["Se", "1a", 0.033, 0.3248, 0.2339]}, "method": {"name": "r²SCAN+rVV10 supercell at one k-point, searched from several starting structures in PBEsol, corrected for its size, and set against HSE06's band edges", "program": "VASP 6.6.1, with our DFT code for the band edges and the permittivity, and pydefect 0.10.1 for the correction", "known_error": "Seven anion vacancies' levels were 0.6 eV from measured ones on average; formation energies were 0.5 eV off for Schottky and Frenkel pairs, nearly all in halides, and a like calculation of neutral oxygen vacancies was 0.8 eV off."}, "notes": ["Only the nearest neighbours are listed, so longer bonds may be left out."], "caution": "Some of these results are doubtful; see the notes after them.", "structure": {"cell": {"a": 3.958, "b": 7.091, "c": 8.586, "alpha": 71.81, "beta": 88.46, "gamma": 80.68}, "sites": [["In", "1a", 0, 0, 0], ["In", "1a", 0.4626, 0.276, 0.6024], ["Se", "1a", 0.033, 0.3248, 0.2339], ["Se", "1a", 0.3261, 0.5425, 0.3147], ["Se", "1a", 0.4531, 0.0375, 0.2218], ["Se", "1a", 0.5684, 0.7863, 0.912], ["Se", "1a", 0.5727, 0.9018, 0.621], ["Se", "1a", 0.9267, 0.3548, 0.7749]], "relaxed_in": "r²SCAN+rVV10", "starting_structure": "a calculated one from the Alexandria database"}, "values": {"stable_charges": null, "transition_levels": null, "formation_energy_with_fermi_level_at_valence_band_top_eV": null, "formation_energy_with_fermi_level_in_mid_gap_eV": null}, "ground_state": {"method": "r²SCAN+rVV10", "program": "our DFT code", "energy_above_hull_meV_per_atom": 84, "magnetic_order": "none"}, "notes_on_the_results": {"notes": ["Charges from +2 to −2 were calculated, in a supercell of 48 atoms whose images lie 11.5 Å apart. There, at one mean-value k-point, away from Γ, VASP relaxed 17 defect structures with PBEsol, and then, with r²SCAN+rVV10, the best at each charge that the defect held. A relaxation stops, often at its first step in the second functional, once it is predicted to gain under 4 meV more in the first or 8 meV in the second, and that gain is counted. One that runs out of steps may have up to 50 meV left. The size correction (after Kumagai and Oba) uses a static permittivity of 8.4 to 18.6 by axis, from our DFT code's perturbation theory with r²SCAN. That functional gives this crystal a direct gap of only 0.52 eV, so the permittivity is a rough one, from a coarse k-mesh that avoids the points of high symmetry. Of three sites it is on the one that is lowest at a charge of 0, by 0.03 and 0.69 eV in PBEsol. Its other charges were started only there, and on another site its levels may differ. Of the six sites that Se has, only three were calculated.", "The band edges are HSE06's, by our DFT code, 1.0 eV apart. Aligned by the mean electrostatic potential, HSE06's valence-band top lies 0.28 eV below r²SCAN+rVV10's, and its conduction-band bottom 0.23 eV above r²SCAN+rVV10's, whose gap is 0.44 eV with the supercell's settings. Unless it is said below, a deep level stays put while those edges move, so its depth changes by that edge's shift.", "The defect's levels aren't settled, since at a charge of +2 the whole cell rearranged. Started from the same rearrangement, the perfect supercell gains nothing that matters in PBEsol, so the rearrangement is the defect's own, and reaches too far for this cell.", "The study goes on without counting those runs of the defect, so none of the numbers below is settled. That leaves no calculated state at a charge of +2, though one there may be stable. It may lie far lower, so any formation energy below may be far too high, and any charge beyond those that were calculated is a guess. As the Fermi level rises through the gap, the defect's charge goes from 0 to −2. (0/−2) isn't settled: at a charge of −1, its hole might trap itself in so polar a crystal, and no distortion that would trap it was calculated. Whatever that state's energy, the charges 0 and −2 cross 0.26 eV above the valence-band top and 0.69 eV below the conduction-band bottom. The charge of 0 may not be stable at all, since the state at a charge of −1 may lie lower.", "At a charge of 0, one Se atom nearby moves 1.3 Å, to lie between two empty sites, and then has 1 Se at 2.38 Å and 1 In at 2.61 Å. At a charge of −2, its 2 nearest Se (at first 2.35 to 2.44 Å away) move about 0.2 Å outwards.", "Formation energy, not settled: −0.14 eV with the Fermi level in mid-gap (0.29 eV at the valence-band top and −1.09 eV at the conduction-band bottom), under the conditions of growth that favour the defect most, with a chemical potential, counted from the element at 0 K, of 0.00 eV for Se, in equilibrium with elemental Se. Where the energy is below zero, the defect would form until it had moved the Fermi level. These energies put the crystal 84 meV per atom above its competing phases of other formulas, so it is taken as level with them, which narrows the chemical potentials' range or fixes them.", "At a charge of +2 at least one starting structure didn't settle, or rearranged the whole cell, and is left out.", "These further numbers aren't settled. A state at a charge of +2 isn't counted, since the whole cell rearranged. If it is counted, then by r²SCAN+rVV10's own states, at +2, 0 and −2, the uncounted state at a charge of +2 misses being stable by 0.47 eV. A carrier in a wide orbital is counted from its band edge there, and moves with it from r²SCAN to HSE06. The energy of so spread a hole depends on the cell. At its one k-point, the perfect crystal's highest filled level lies 0.12 eV below the valence-band top. With a calculated band mass of 0.88 free-electron masses, a hydrogen-like model would bind the hole at a charge of −1 by roughly 0.31 eV, though it doesn't hold for so tight an orbit.", "The remaining notes are on the crystal's structure and ground state.", "Another structure of this formula, one from Alexandria in space group P1 too but with its atoms arranged differently, lies 22 meV per atom below the crystal.", "In r²SCAN+rVV10, a gap as narrow as this crystal's is often half the real one, or less."]}, "run_times": {"this_property": ["Our DFT code, r²SCAN single point (8 atoms, 48 k-points): 18 s on 4 vCPUs (AMD EPYC).", "Our DFT code, r²SCAN single point (8 atoms, 192 k-points): 18 s on 16 vCPUs (AMD EPYC).", "Our DFT code, r²SCAN single point with band energies, 2 runs (8 atoms, 112 k-points): 14 s (bands at 61 k-points) and 24 s (bands at 330 k-points) on 16 vCPUs (AMD EPYC).", "Our DFT code, r²SCAN single point with band energies (8 atoms, 112 k-points, bands at 30 k-points): 25 s on 4 vCPUs (AMD EPYC).", "Our DFT code, HSE06 single point with band energies (8 atoms, 84 k-points, bands at 5 k-points): 4.0 min on 16 vCPUs (AMD EPYC).", "Our DFT code, r²SCAN single point with band energies (8 atoms, 96 k-points, bands at 4 k-points): 38 s on 4 vCPUs (Intel Xeon).", "Our DFT code, r²SCAN DFPT permittivity and Born charges with their ground state (8 atoms, 48 k-points): 3.7 min on 16 vCPUs (Intel Xeon).", "Our DFT code, r²SCAN DFPT Γ-point phonons with their ground state (8 atoms, 48 k-points): 80 s on 16 vCPUs (Intel Xeon).", "pydefect, finite-size charge corrections, 14 runs: 2 to 3 s each on 4 vCPUs (AMD EPYC), summing to 33 s.", "Its runs, timed or not, include those on the perfect crystal, and any on an element, but not those behind its hull of competing phases."]}}